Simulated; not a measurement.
{"formula": "ThCoGeN", "space_group": "P4/nmm", "property": "relaxed structure and formation energy", "method": {"name": "r²SCAN", "program": "our DFT code", "known_error": "On magnetic metals in our tests, it missed measured formation enthalpies by 0.08 eV per atom and volumes by 2% on average. Its competing phases and elements may have used any of our builds. Put on one zero, their energies agreed within 0.13 meV per atom in nine of ten, but about one magnetic run in fifty ended in another state."}, "notes": ["A learned potential took the relaxation's first steps, and DFT finished it. No distortion of lower symmetry was looked for, except any that an order of spins or orbitals brings, so the crystal may be unstable against one.", "The values with spin–orbit coupling rest on a further run, with no atom moved and the spins started along c. All the others leave it out. In our tests on ThN and ThTe, the coupling raised the formation energy by 0.01 eV per atom in our DFT code, but by 0.06 and 0.03 in VASP.", "The hull is built from a list of measured and predicted phases of these elements, in the same method. Most of those were relaxed by a learned potential and then loosely by DFT, which in a few left the potential's cell as it was.", "In our tests the cohesive energies of 22 transition metals missed by 0.4 eV per atom on average, and a compound carries its elements' errors in proportion.", "In our tests the cohesive energies of Th to Cm missed by up to 1 eV per atom.", "The states at the Fermi level are averaged over about 0.1 eV.", "Our list of phases has no other structure of this formula, so none was compared.", "Thorium has no stable isotope, so this crystal is radioactive.", "r²SCAN can give a metal moments that are too large, or that the real one lacks, and can choose the wrong order."], "caution": "Some of these results are doubtful; see the notes after them.", "structure": {"origin_choice": 2, "cell": {"a": 4.089, "c": 8.328}, "sites": [["Th", "2c", 0.25, 0.25, 0.3623], ["Co", "2a", 0.75, 0.25, 0], ["Ge", "2c", 0.25, 0.25, 0.8631], ["N", "2b", 0.75, 0.25, 0.5]], "relaxed_in": "r²SCAN", "before_relaxation": {"source": "a calculated one from the Alexandria database", "space_group": "P4/nmm", "origin_choice": 2, "cell": {"a": 4.072, "c": 8.333}, "sites": [["Th", "2c", 0.25, 0.25, 0.3609], ["Co", "2a", 0.75, 0.25, 0], ["Ge", "2c", 0.25, 0.25, 0.8607], ["N", "2b", 0.75, 0.25, 0.5]]}}, "values": {"formation_energy_eV_per_atom": -1.028, "energy_above_hull_meV_per_atom": 0, "cohesive_energy_eV_per_atom": 5.86, "band_gap_eV": 0.0, "states_at_fermi_level_per_eV_per_atom": 0.29, "unenhanced_sommerfeld_coefficient_mJ_per_K2_per_mol_of_atoms": 0.67, "density_g_per_cm3": 9.01, "volume_Å3_per_atom": 17.41, "magnetic_order": "antiferromagnetic", "kind_of_order_is_decided_in_this_method": true, "net_moment_μB_per_formula_unit": 0.0, "formation_energy_with_spin_orbit_eV_per_atom": -1.028, "band_gap_with_spin_orbit_eV": 0.0, "states_at_fermi_level_with_spin_orbit_per_eV_per_atom": 0.29, "dimensions_of_bonding": 3, "is_polar": false, "nearest_neighbours_Å": {"Co–Ge": 2.34, "Th–N": 2.34}, "neighbours": {"Th": "4 N at 2.34 Å, 4 Ge at 3.45 Å, 4 Co at 3.64 Å and 4 Th at 3.69 Å", "Co": "4 Ge at 2.34 Å and 4 Co at 2.89 Å", "Ge": "4 Co at 2.34 Å and 4 Th at 3.45 Å", "N": "4 Th at 2.34 Å [NTh₄ tetrahedron, angles 104 to 121°]"}, "shortest_distances_of_other_pairs_Å": {"Ge–Ge": 3.68}, "lowest_mixture_of_other_formulas": [{"formula": "Th3N4", "space_group": "R-3m", "share_of_atoms": 0.438, "formation_energy_eV_per_atom": -1.84, "structure_is_from": "the Materials Project"}, {"formula": "ThCo2Ge2", "space_group": "I4/mmm", "share_of_atoms": 0.312, "formation_energy_eV_per_atom": -0.566, "structure_is_from": "the Materials Project"}, {"formula": "CoGe", "space_group": "Pnma", "share_of_atoms": 0.25, "formation_energy_eV_per_atom": -0.104, "structure_is_by_analogy": true}], "energy_above_that_mixture_meV_per_atom": -20}, "notes_on_the_results": {"notes": ["Through its 4 N, Th shares edges with 4 Th, and corners with 4 Th (Th–N–Th 121°). That count leaves out Co and Ge.", "The formation energy is relative to fcc Th, ferromagnetic fcc Co (lower in r²SCAN than its usual form), diamond Ge and N₂ molecules.", "The relaxed crystal is itself among the listed phases, one from Alexandria.", "In its magnetic order, a distortion strains the crystal by up to 0.2%, which is averaged out in the structure that is given.", "It has no gap, as the valence and conduction bands overlap, by at least 0.46 eV.", "With spin–orbit coupling it has no gap, as the valence and conduction bands overlap by at least 0.43 eV. Without it there is none, as they overlap by at least 0.46 eV. The two overlaps come from different k-points, so a change in them needn't all be the coupling's."]}, "run_times": {"relaxation_and_ground_state": ["The learned potential PET-OMat, first guess at the structure, which DFT may not use (8 atoms): 7 s on 4 vCPUs (AMD EPYC).", "Our DFT code, r²SCAN single point, 12 runs: from 13 s (8 atoms, 288 k-points, light settings) to 1.7 min (16 atoms, 144 k-points, spin-polarised, light settings) on 4 vCPUs (Intel Xeon), summing to 6.1 min.", "Our DFT code, r²SCAN single point, 7 runs (spin-polarised): from 14 s (16 atoms, 108 k-points, light settings) to 63 s (16 atoms, 288 k-points) on 16 vCPUs (Intel Xeon), summing to 3.5 min.", "Our DFT code, r²SCAN relaxation (8 atoms, 294 k-points, 6 steps): 28 s on 4 vCPUs (Intel Xeon).", "Our DFT code, r²SCAN relaxation, 4 runs (spin-polarised, 6 steps): from 25 s (8 atoms, 294 k-points) to 54 s (16 atoms, 147 k-points) on 16 vCPUs (Intel Xeon), summing to 2.2 min.", "Our DFT code, r²SCAN single point with band energies, 3 runs (16 atoms, 288 k-points, spin-polarised): from 38 s (bands at 26 k-points) to 88 s (bands at 143 k-points) on 16 vCPUs (Intel Xeon), summing to 2.9 min.", "Our DFT code, r²SCAN single point with density of states (16 atoms, 64 k-points, 512-point k-mesh for the density of states, spin-polarised): 41 s on 16 vCPUs (Intel Xeon).", "Our DFT code, r²SCAN+SOC single point with density of states (16 atoms, 64 k-points, 512-point k-mesh for the density of states): 60 s on 16 vCPUs (AMD EPYC).", "Our DFT code, r²SCAN+SOC single point with band energies (16 atoms, 64 k-points, bands at 12 k-points): 41 s on 16 vCPUs (Intel Xeon).", "Together these used 3.4 vCPU-hours."]}}